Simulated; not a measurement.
{"formula": "AgPuO(PO4)", "space_group": "C2/c", "property": "relaxed structure and formation energy", "method": {"name": "r²SCAN+U (U = 1 eV on Pu)", "program": "dft", "known_error": "On 18 oxides and halides of Np and Pu in our tests, each left out of the fit of its elements' energies, it missed measured formation enthalpies by 0.04 eV per atom on average, but, partly against estimated enthalpies, it put some halides 0.05 to 0.27 too low."}, "notes": ["A learned potential took the relaxation's first steps, and DFT finished it. No distortion of lower symmetry was looked for, except any that an order of spins or orbitals brings, so the crystal may be unstable against one.", "The values with spin–orbit coupling rest on a further run, with no atom moved and the spins started along c. All the others leave it out.", "The hull is built from a list of measured and predicted phases of these elements, in the same method. Most of those were relaxed by a learned potential and then loosely by DFT, which in a few left the potential's cell as it was.", "The energies of the metals with a U, and of O₂, F₂ and Cl₂, each have a shift that is fitted to measured formation enthalpies.", "The density takes Pu's mass number as 244.", "A label such as O1 counts that element's sites, in the structure's order.", "The formation energy is relative to fcc Ag, Pu's fitted energy, black P (measured enthalpies usually start from red P or else from white P, which lies higher) and O₂'s fitted energy.", "Our list of phases has no other structure of this formula, so none was compared.", "The moments on plutonium are the spins alone, without the orbital moment, which opposes the spin and is usually as large or larger. The real moments on plutonium, and their order, may be quite different, or they may vanish.", "Plutonium has no stable isotope, so this crystal is radioactive.", "The formation energy isn't corrected for spin–orbit coupling.", "In our tests on NpO₂ and PuO₂, the gap in r²SCAN+U was 0.9 to 1.4 eV too narrow (against the measured gaps in McCleskey et al., J. Appl. Phys. 113, 013515, 2013).", "r²SCAN+U can choose the wrong magnetic order, or give one to a crystal that really has none."], "caution": "Some of these results are doubtful; see the notes after them.", "values": {"formation_energy_eV_per_atom": -2.49, "energy_above_hull_meV_per_atom": 40, "band_gap_eV": 1.38, "gap_is_direct": false, "least_direct_gap_eV": 1.4, "density_g_per_cm3": 6.38, "volume_Å3_per_atom": 15.06, "magnetic_order": "ferromagnetic", "kind_of_order_is_decided_in_this_method": false, "net_moment_μB_per_formula_unit": 4.0, "band_gap_with_spin_orbit_eV": 1.49, "dimensions_of_bonding": 3, "is_polar": false, "nearest_neighbours_Å": {"P–O": 1.54, "Pu–O": 2.13, "Ag–O": 2.17}, "neighbours": {"Ag": "7 O (3 at 2.17 to 2.42 and 4 at 2.98 to 3.05 Å)", "Pu": "6 O (2 at 2.13 and 4 at 2.29 Å) [PuO₆ octahedron, angles 87 to 93°]", "P": "4 O (2 at 1.54 and 2 at 1.55 Å)", "O1": "2 Pu at 2.13 Å and 1 Ag at 2.17 Å", "O2": "1 P at 1.54 Å, 1 Pu at 2.29 Å and 2 Ag at 2.98 and 3.05 Å", "O3": "1 P at 1.55 Å, 1 Pu at 2.29 Å and 1 Ag at 2.42 Å"}, "shortest_distances_of_other_pairs_Å": {"Ag–P": 3.02, "Ag–Pu": 3.52}, "lowest_mixture_of_other_formulas": [{"formula": "Pu2O(PO4)2", "space_group": "Cmce", "share_of_atoms": 0.542, "formation_energy_eV_per_atom": -3.032, "structure_is_by_analogy": true}, {"formula": "Ag3PO4", "space_group": "C2/c", "share_of_atoms": 0.333, "formation_energy_eV_per_atom": -1.308, "structure_is_by_analogy": true}, {"formula": "PuO2", "space_group": "Fm-3m", "share_of_atoms": 0.125, "formation_energy_eV_per_atom": -3.613, "structure_is_from": "the Materials Project"}], "energy_above_that_mixture_meV_per_atom": 40}, "structure": {"cell": {"a": 7.656, "b": 8.88, "c": 8.04, "beta": 118.18}, "sites": [["Ag", "4e", 0, 0.3251, 0.25], ["Pu", "4a", 0, 0, 0], ["P", "4e", 0, 0.6658, 0.25], ["O", "4e", 0, 0.0804, 0.25], ["O", "8f", 0.0649, 0.2352, 0.6321], ["O", "8f", 0.1708, 0.4403, 0.8796]], "relaxed_in": "r²SCAN+U (U = 1 eV on Pu)", "before_relaxation": {"source": "a calculated one from the Alexandria database", "space_group": "C2/c", "cell": {"a": 7.7, "b": 8.945, "c": 8.037, "beta": 117.3}, "sites": [["Ag", "4e", 0, 0.3238, 0.25], ["Pu", "4a", 0, 0, 0], ["P", "4e", 0, 0.6644, 0.25], ["O", "4e", 0, 0.0777, 0.25], ["O", "8f", 0.0577, 0.2366, 0.6248], ["O", "8f", 0.1725, 0.4419, 0.873]]}}, "notes_on_the_results": {"notes": ["Another state ties with parallel spins, which are shown by convention.", "Through its 7 O, Ag shares edges with 2 Ag, 4 Pu and 1 P, and corners with 4 P. Through its 6 O, Pu shares edges with 4 Ag, and corners with 2 Pu (Pu–O–Pu 141°) and 4 P. Through its 4 O, P shares an edge with 1 Ag, and corners with 4 Ag and 4 Pu.", "The Ag₃PO₄ in the mixture lies 12 meV per atom below a measured form, which is in space group P-43n (COD 1007043).", "The magnetic order is undecided, since the lowest states are too close to rank with confidence.", "Occupations of the f shells' natural orbitals, out of 1 for each spin, with U = 1 eV on Pu: Pu, majority 0.99 × 3, 0.98, 0.24, 0.12, 0.10 and minority 0.15, 0.09, 0.08, 0.04 × 2, 0.02, 0.00. These 5f orbitals are found without spin–orbit coupling, which would mix them, so the real states are combinations of them.", "The electrons with a U may settle in several states, and this is the lowest that a search found in this cell.", "The band gap is indirect, from the zone-boundary point k = (0, 1, 0) to the zone-boundary point k = (0.5, 0.5, 0). Both edges of the gap belong to the majority spin. The least direct gap within one spin lies at the zone-boundary point k = (0.5, 0.5, 0). Here k is in the reciprocal axes of the conventional cell."]}, "run_times": {"relaxation_and_ground_state": ["The learned potential PET-OMat, first guess at the structure, which DFT may not use (16 atoms): 14 s on 4 vCPUs (AMD EPYC).", "r²SCAN+U single point, 9 runs (16 atoms, spin-polarised): from 31 s (30 k-points, light settings) to 93 s (36 k-points) on 4 vCPUs (Intel Xeon), summing to 9.1 min.", "r²SCAN+U single point, 10 runs (spin-polarised): from 34 s (32 atoms, 24 k-points, light settings) to 6.1 min (32 atoms, 120 k-points) on 16 vCPUs (Intel Xeon), summing to 18 min.", "r²SCAN+U search for the lowest filling of the orbitals, 2 runs (16 atoms, 12 k-points, spin-polarised, light settings): 32 s to 1.7 min each on 4 vCPUs (Intel Xeon).", "r²SCAN+U relaxation (16 atoms, 36 k-points, spin-polarised, 10 steps): 4.0 min on 16 vCPUs (Intel Xeon).", "r²SCAN+U single point with band energies, 3 runs (16 atoms, spin-polarised): from 32 s (30 k-points, bands at 18 k-points) to 2.2 min (240 k-points, bands at 76 k-points) on 16 vCPUs (Intel Xeon), summing to 4.6 min.", "r²SCAN+U+SOC single point with band energies, 2 runs (16 atoms, 30 k-points): 3.5 min (bands at 18 k-points) and 9.8 min (with a search for the band edges over many further k-points) on 16 vCPUs (Intel Xeon).", "Together these used 11 vCPU-hours."]}}